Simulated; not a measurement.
{"formula": "Li2O", "space_group": "Fm-3m", "property": "point defect", "of": {"defect": "interstitial O"}, "method": {"name": "r²SCAN supercell at one k-point, searched from several starting structures in PBEsol, relaxed in VASP, given its energies by single points in our DFT code, corrected for its size, and set against HSE06's band edges", "program": "VASP 6.6.1 for the supercells' structures, with our DFT code for their energies, our DFT code for the band edges and the permittivity, and pydefect 0.10.1 for the correction", "known_error": "This sort of defect wasn't checked systematically, but donors' levels deeper than 0.1 eV were 0.4 eV from measured ones on average, and anion vacancies' 0.6 eV; formation energies were 0.5 eV off for Schottky and Frenkel pairs, nearly all in halides, and a like calculation of neutral oxygen vacancies was 0.8 eV off. All those tests but the oxygen vacancies' had VASP's energies for the supercells, and not our DFT code's. The cells weren't relaxed again in our DFT code, which would usually change the energies only slightly. A capture's relaxation and emission peak are more sensitive to that."}, "notes": ["Each charge's spin was chosen in PBEsol, at a k-point that splits degenerate levels, so a higher one may be the true one. Only the nearest neighbours are listed, so longer bonds may be left out. HSE06 often makes so wide a gap too narrow, by a few tenths of an eV or, in the widest, by over 2 eV, so levels may lie further from one edge or both than is given, and one just inside the true gap may be missed. The edges' error also passes into the formation energies of charged states, and of those with a shallow or localised carrier.", "The remaining notes are on the crystal's structure and ground state.", "The gap in r²SCAN is typically 20 to 30% too narrow, by our tests."], "caution": "Some of these results are doubtful; see the notes after them.", "structure": {"cell": {"a": 4.573}, "sites": [["Li", "8c", 0.25, 0.25, 0.25], ["O", "4a", 0, 0, 0]], "relaxed_in": "r²SCAN", "starting_structure": "a measured one from the Crystallography Open Database"}, "values": {"host_band_gap_eV": 6.66, "stable_charges": [1, 0, -1, -2], "transition_levels": [{"charges": "+1/0", "above_valence_band_eV": 0.93, "below_conduction_band_eV": 5.72}, {"charges": "0/-1", "above_valence_band_eV": 3.43, "below_conduction_band_eV": 3.23}, {"charges": "-1/-2", "above_valence_band_eV": 3.74, "below_conduction_band_eV": 2.91}], "formation_energy_with_fermi_level_at_valence_band_top_eV": {"+1": 1.48, "0": 2.41, "-1": 5.83, "-2": 9.57}, "formation_energy_with_fermi_level_in_mid_gap_eV": 2.41, "growth_for_these_energies": {"favours_the_defect": "most", "chemical_potentials_from_elements_at_0_K_eV": {"O": -1.1}, "in_equilibrium_with": ["O₂ gas at 1000 K and 1 bar"]}, "opposite_growth": {"chemical_potentials_from_elements_at_0_K_eV": {"O": -5.95}, "in_equilibrium_with": ["elemental Li"], "adds_to_formation_energy_eV": 4.85}, "unpaired_electrons": {"+1": 1, "0": 0, "-1": 1, "-2": 0}, "capture_of_a_carrier": {"charge_before": -1, "captures": "hole", "zero_phonon_line_eV": 3.43, "relaxation_energy_eV": 2.52, "mean_phonon_energy_meV": null, "huang_rhys_factor": null, "classical_barrier_to_nonradiative_capture_eV": null, "emission_peak_if_radiative_eV": 0.9, "emission_width_at_300_K_eV": 0.87}}, "ground_state": {"method": "r²SCAN", "program": "our DFT code", "energy_above_hull_meV_per_atom": 0, "magnetic_order": "none"}, "notes_on_the_results": {"notes": ["Charges from +2 to −2 were calculated, in a supercell of 81 atoms whose images lie 9.7 Å apart. There, at one mean-value k-point, away from Γ, VASP relaxed 16 defect structures with PBEsol, and then, with r²SCAN, the best at each charge that the defect held. A relaxation stops, often at its first step in the second functional, once it is predicted to gain under 4 meV more in the first or 8 meV in the second, and that gain is counted. One that runs out of steps may have up to 50 meV left. The size correction (after Kumagai and Oba) uses a static permittivity of 7.0.", "Aligned by the mean electrostatic potential, HSE06's valence-band top lies 0.82 eV below r²SCAN's, and its conduction-band bottom 0.08 eV above r²SCAN's, whose gap is 5.76 eV with the supercell's settings. Unless it is said below, a deep level stays put while those edges move, so its depth changes by that edge's shift.", "The formation energies and levels are from single points in our DFT code with r²SCAN, at the same k-point, on the structures that VASP relaxed: the perfect cell's and the defect's at charges of +2, +1, 0, −1 and −2. The elements' energies are our DFT code's too, as the chemical potentials are. The structures, the spins, the orbitals that decide which states count and the relaxation that follows a capture are VASP's. So are r²SCAN's own gap and band edges above, and the energy by which the perfect crystal traps a carrier, which therefore compares only roughly with the energies here.", "At a charge of −2, it has 8 Li at 1.85 Å. At a charge of −1, with one unpaired electron and 59% of the atoms' spin on one O, it has 8 Li at 1.92 Å. At a charge of 0, it has 1 O at 1.45 Å and 1 Li at 1.77 Å, and one O atom has moved 0.7 Å away from it. At a charge of +1, with one unpaired electron and 60% of the atoms' spin on two O, it has 1 O at 1.37 Å.", "From its element at 0 K, whatever else that would form, it costs 1.10 eV less.", "At a charge of −1 the defect can capture a hole from the valence-band top, which frees 3.43 eV. The atoms then rearrange, by 16.4 amu^½ Å in mass-weighted distance, and give 2.52 eV to phonons, so the emission peaks at 0.90 eV. Of that relaxation, 0.44 eV is the correction for the cell's size, mostly for the ions' polarisation beyond it. The motion and its forces are only those within the cell. An atom moves by 1.5 Å or more, so that distance is too long if a like site lies nearer. By the forces that set off that motion, the phonons' mean energy is 22 meV, and so the Huang–Rhys factor is 117. That makes the band 0.55 eV wide at half its height in the cold, and 0.87 eV at 300 K. The two states' parabolas cross 0.08 eV up, which is the classical barrier to capture without light. Any error in HSE06's gap passes into these energies. One pair of parabolas doesn't describe so long a move, so the phonons' energy, the Huang–Rhys factor and the barrier can't be trusted. The hole is taken from its band's edge, though by this method it first traps itself in this crystal, by 0.48 eV, which would lower the zero-phonon line by as much. In our tests in GaN, this method's emission peaks were 0.15 to 0.9 eV too low.", "These numbers aren't settled, and are only for information. With the Fermi level at the valence-band top, the formation energy came out at 3.22 eV at a charge of +2.", "O₂ is taken as no richer than at 1000 K and 1 bar, and all else is at 0 K. With the Fermi level less than 1.87 eV below the conduction-band bottom its energy is below zero, so it would form until it had pushed the Fermi level back."]}, "run_times": {"this_property": ["Our DFT code, r²SCAN single point, 7 runs: from 1 s (3 atoms, 7×7×7 k-mesh) to 89 s (82 atoms, 1 k-point, spin-polarised, charged cell) on 4 vCPUs, summing to 5.3 min.", "Our DFT code, HSE06 single point with band energies (3 atoms, 6×6×6 k-mesh, bands at 1 k-point): 3 s on 16 vCPUs (Intel Xeon).", "Our DFT code, r²SCAN single point with band energies (3 atoms, 9×9×9 k-mesh, bands at 4 k-points): 1 s on 4 vCPUs (AMD EPYC).", "Our DFT code, r²SCAN DFPT Γ-point phonons, permittivity and Born charges with their ground state (3 atoms, 7×7×7 k-mesh): 3 s on 4 vCPUs (AMD EPYC).", "pydefect, finite-size charge corrections, 17 runs: 2 to 3 s each on 4 vCPUs (Intel Xeon), summing to 37 s.", "Its runs, timed or not, include those on the perfect crystal, and any on an element, but not those behind its hull of competing phases."]}}